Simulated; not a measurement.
{"formula": "LiMnO(AsO4)", "space_group": "P-1", "property": "altermagnetism and spin splitting", "method": {"name": "r²SCAN+U (U = 1.7 eV on Mn)", "program": "dft", "known_error": "Its classing of a given order agreed with a second analysis for all 137 antiferromagnets in our tests, so it is as sure as the calculated order and structure."}, "notes": ["These values belong to the calculated collinear order, which may well not be the real one, and another order would have others.", "In the calculated order, spins are opposed in all of the Mn1–Mn2 pairs at 3.43 Å. An element's sites are numbered as they come in the structure. The real crystal's pattern can be another.", "The remaining notes are on the crystal's structure and ground state.", "In our tests on oxides, the gap in r²SCAN with a U missed measured ones by 0.5 eV on average, and was about as often too wide as too narrow.", "r²SCAN+U can choose the wrong magnetic order, or give one to a crystal that really has none."], "values": {"is_altermagnet": false, "largest_spin_moment_within_a_sphere_μB": 2.47}, "structure": {"cell": {"a": 5.147, "b": 5.362, "c": 6.858, "alpha": 105.13, "beta": 102.8, "gamma": 106.8}, "sites": [["Li", "2i", 0.3355, 0.7257, 0.2915], ["Mn", "1a", 0, 0, 0], ["Mn", "1b", 0, 0, 0.5], ["As", "2i", 0.3095, 0.6741, 0.7584], ["O", "2i", 0.0319, 0.6512, 0.8552], ["O", "2i", 0.0962, 0.9435, 0.2541], ["O", "2i", 0.2946, 0.8593, 0.5908], ["O", "2i", 0.3008, 0.3617, 0.6143], ["O", "2i", 0.3867, 0.2022, 0.0329]], "relaxed_in": "r²SCAN+U (U = 1.7 eV on Mn)", "starting_structure": "a calculated one from the Materials Project"}, "ground_state": {"method": "r²SCAN+U", "program": "dft", "energy_above_hull_meV_per_atom": 30, "magnetic_order": "antiferromagnetic"}, "notes_on_the_results": {"notes": ["It isn't an altermagnet, since a translation takes one spin's atoms to the other's, which makes the two spins' bands the same at every k-point. None of the orders that were searched is one."]}}